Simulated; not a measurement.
{"step": "CCCH2CHO* → CH2CHO* + C2*", "face": "W(110)", "about": "Part of a network of reactions for the thermal atomic layer deposition of W on itself. The slab was cut from the crystal at rev-vdW-DF2's lattice (a = 3.172 Å), and is 6.7 Å thick, with its lowest 50% of atoms held. In rev-vdW-DF2's tests of this slab with Cl, CO and an adatom, a finer k-mesh than the energies' moved an energy of adsorption by up to 0.04 eV (2.1%), a wider cell (where the site was the same) by 0.010 eV (0.5%), and more held layers by 0.02 eV (0.8%), where the percentages are of those energies' mean size.", "method": "Plane-wave PAW DFT in our DFT code. rev-vdW-DF2 made the structures and vibrations, from starts that learned potentials proposed, and r²SCAN+rVV10, optB88-vdW and RPBE are single points on those structures. optB88-vdW is close kin to rev-vdW-DF2, so their agreement shows little, and RPBE has no dispersion, so it binds large fragments too weakly. A star marks what is adsorbed. Each fragment is alone in its cell on a clean face, where a film that grows is crowded and rough. Energies are electronic, with no zero-point energy unless they say so. The slab is W64, with its lowest 32 atoms held, in a cell of 1.14 nm² by 22.5 Å, with a dipole correction. Its k-mesh is 3×3 for structures and 3×3 for energies, which are extrapolated from a Gaussian smearing of 0.2 eV. Each energy had a search for lower electronic states. rev-vdW-DF2's also tested for a magnet, and the other methods have spin only where it found one. Wavenumbers are with the slab held still, so by the reduced mass the stretch of a bond to one of its atoms is too low, by up to about half where that atom is much the lighter. Reactants and products are each at their lowest found, and apart, from runs that aren't among those timed here. Atoms count as bonded within 1.22 times the sum of their covalent radii plus 0.1 Å, and hollows of different stacking aren't told apart.", "search": "The learned potential PET-MAD began 18 scans and 40 guesses with the bonds half made, and refined the lowest, which it also tried at 24 other places. Another learned potential climbed from 32 copies of the lowest tops. DFT tried 4 of the lowest paths, and a lower one may exist. Moves between sites and conformers are taken to be faster than the step. One calculator jumped between all these structures, which is the likely cause of any warning on its trajectory's energy.", "known_errors": ["Against 15 barriers of small molecules on Ru, Rh, Ir and NiAl, derived from measurements (three are those of functionals that match molecular beams, one of them RPBE), the mean absolute error was 0.41 eV (46% of the mean size) in rev-vdW-DF2, 0.50 (55%) in r²SCAN+rVV10, 0.35 (39%) in optB88-vdW and 0.16 (18%) in RPBE. On average rev-vdW-DF2 put the 7 from the gas 0.56 eV (77%) too low, the 5 splittings on the surface 0.29 eV (31%) too low and the 3 recombinations 0.28 eV (22%) too high. In rev-vdW-DF2, 29 differences between them of over 0.2 eV (0.87 on average) were 58% off, and 86% had the right sign. So rev-vdW-DF2 missed our pass mark (0.2 eV and 25%, with differences under 50% off and 85% right in sign). RPBE met it. Trends between faces are barely tested. No measured case had a halogen, a precursor or a large ligand, or was on Mo or a silicide.", "A random 162 steps were searched again on PET-MAD alone, about three times as hard and from another seed. In rev-vdW-DF2 its top was over 0.1 eV lower (about 14% of a typical barrier) in 24, and that much higher in 11. Only 10 of the lower ones were converged saddles that lead to the products, and those were at most 0.5 eV lower.", "As a test of the program alone, VASP made r²SCAN+rVV10 single points on the same structures for 1099 steps of smaller fragments without spin. Its barriers differed from our DFT code's by a mean 0.004 eV (0.6% of their mean size), and by at most 0.03."], "outcome": "The top is a saddle that was converged on DFT's forces, with a negative curvature along its mode. DFT relaxations from its two sides gave the structures before and after it. Those could stop at 0.05 eV/Å, so either may be a shelf and no true minimum.", "top_above_the_reactants_eV": {"rev-vdW-DF2": 0.65, "r²SCAN+rVV10": 0.65, "optB88-vdW": 0.69, "RPBE": 0.6, "range": "0.09 eV, 14% of their mean size (0.04 eV without RPBE)"}, "reaction_energy_eV": {"rev-vdW-DF2": -0.4, "r²SCAN+rVV10": -0.55, "optB88-vdW": -0.37, "RPBE": -0.41, "range": "0.18 eV, 42% of their mean size (0.18 eV without RPBE)", "signs": "agree"}, "rates": {"about": "By transition-state theory, at kT/h over the highest in free energy of the top and the two sides, with no tunnelling, diffusion or count of equivalent paths. Where two fragments meet, a constant is per site, and is to be multiplied by both coverages. The adsorbate's atoms vibrate harmonically on a rigid slab, with imaginary modes and those under 50 cm⁻¹ raised to that, which understates the entropy of what is loosely bound.", "°C": [200, 300, 400], "forward": {"rev-vdW-DF2_zero_point_change_to_the_top_eV": -0.08, "rev-vdW-DF2_prefactor_over_the_top_at_300_°C_per_s": "7.9e+12", "log10_rate_constant_per_s": {"rev-vdW-DF2": [6.8, 7.9, 8.7], "r²SCAN+rVV10": [6.8, 7.9, 8.7], "optB88-vdW": [6.4, 7.6, 8.4], "RPBE": [7.3, 8.3, 9.0], "range": [0.9, 0.7, 0.6], "range_without_RPBE": [0.4, 0.3, 0.3]}}, "backward": {"rev-vdW-DF2_zero_point_change_to_the_top_eV": -0.01, "rev-vdW-DF2_prefactor_over_the_top_at_300_°C_per_s": "5.2e+12", "log10_rate_constant_per_s": {"rev-vdW-DF2": [1.7, 3.6, 5.0], "r²SCAN+rVV10": [0.0, 2.3, 3.8], "optB88-vdW": [1.6, 3.5, 4.9], "RPBE": [2.0, 3.9, 5.2], "range": [2.0, 1.6, 1.4], "range_without_RPBE": [1.7, 1.3, 1.2]}}}, "in_rev-vdW-DF2": {"apart": {"CCCH2CHO*": "C to 3 W (×2); C to 1 W; O to 3 W", "CH2CHO*": "C to 2 W; H to 1 W; C to 1 W; O to 2 W", "C2*": "C to 3 W (×2)"}, "along_the_path": {"before": {"eV_against_the_top_on_the_structures_mesh": -0.55, "parting_C2–C3_Å": 1.53, "bonded": "C to 3 W (×3); C to 1 W; O to 1 W"}, "top": {"eV_against_the_top_on_the_structures_mesh": 0.0, "parting_C2–C3_Å": 2.04, "bonded": "C to 3 W (×3); C to 1 W; O to 1 W"}, "after": {"eV_against_the_top_on_the_structures_mesh": -0.38, "parting_C2–C3_Å": 2.74, "bonded": "C to 3 W (×3); C to 1 W; H to 1 W; O to 1 W"}}, "at_the_top": {"bonds_to_the_slab_Å": {"C1–W(s)": [2.06, 2.23, 2.25], "C2–W(s)": [2.04, 2.21, 2.23], "C3–W(s)": [2.43], "C6–W(s)": [2.41, 2.42, 2.59], "O8–W(s)": [1.97]}, "own_bonds_Å": {"C1–C2": 1.37, "C3–H4": 1.09, "C3–H5": 1.09, "C3–C6": 1.47, "C6–H7": 1.14, "C6–O8": 1.39}, "bader_charge_e": -2.28, "bader_charges_e": {"C1": -0.75, "C2": -0.75, "C3": -0.11, "H4": 0.07, "H5": 0.09, "C6": 0.17, "H7": 0.03, "O8": -1.03}, "work_function_eV": {"clean": 5.02, "with_it": 4.69}, "d_band_centre_of_the_bonded_atoms_when_clean_eV": 0.0, "largest_move_of_a_slab_atom_Å": 0.16, "wavenumbers_cm-1": "289i 162 181 301 379 397 406 444 464 505 577 600 739 824 919 1007 1057 1104 1160 1323 1375 2525 3022 3107", "structure_Å": "C1 0.00 0.00 1.39; C2 1.12 -0.78 1.34; C3 2.21 -2.04 2.52; H4 3.16 -1.63 2.85; H5 1.39 -1.88 3.24; C6 2.20 -3.36 1.90; H7 3.11 -3.99 2.17; O8 1.00 -4.06 2.05; W(s) -0.39 -1.69 -0.01; W(s) -1.31 0.94 0.10; W(s) 1.51 0.94 0.01; W(s) 2.47 -1.73 0.13; W(s) 0.54 -4.31 0.16; W(s) 3.39 -4.28 0.01"}}, "run_times": ["a search for a fragment's poses with the learned potential PET-MAD (72 atoms): 286 s on 16 vCPUs (AMD EPYC).", "a search for a step's saddles with the learned potential PET-MAD (72 atoms): 449 s on 16 vCPUs (AMD EPYC).", "rev-vdW-DF2 search for a saddle and its ends in our DFT code, with the learned potential PET-MAD choosing the steps, 2 runs (72 atoms): 1,105 to 1,883 s each on 16 vCPUs (AMD EPYC, Intel Xeon).", "rev-vdW-DF2 relaxation of a slab in our DFT code (64 atoms): 78 s on 16 vCPUs (Intel Xeon).", "rev-vdW-DF2 single point on a slab in our DFT code, with a search for lower electronic states, 3 runs (64 to 72 atoms): 35 to 337 s each on 16 vCPUs (AMD EPYC).", "r²SCAN+rVV10 single point on a slab in our DFT code, with a search for lower electronic states, 2 runs (64 to 72 atoms): 196 to 207 s each on 16 vCPUs (AMD EPYC, Intel Xeon).", "optB88-vdW single point on a slab in our DFT code, with a search for lower electronic states, 2 runs (64 to 72 atoms): 70 to 75 s each on 16 vCPUs (AMD EPYC).", "RPBE single point on a slab in our DFT code, with a search for lower electronic states, 2 runs (64 to 72 atoms): 36 to 60 s each on 16 vCPUs (AMD EPYC).", "searches for saddles and their ends with a learned potential, and not DFT (72 atoms): 22 s on one shared H100.", "rev-vdW-DF2 force constants of an adsorbate by finite differences in our DFT code, 2 runs (72 atoms): 867 to 981 s each on 16 vCPUs (AMD EPYC)."]}